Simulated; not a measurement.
{"material": "amorphous Ge₄₃Si₂₁S₃₆", "nominal_atomic_percent": {"Ge": 43.0, "S": 36.0, "Si": 21.0}, "how_its_cells_were_made": "A learned potential (a NEP) cooled 6 melts of about 100 atoms (starting temperature 1200 K) at 0.7 K/ps, under 0.3 GPa, and another, PET-MAD, annealed them. VASP, in r²SCAN+rVV10 without spin, then relaxed each glass's atoms and volume at 0 K. The melts were cooled under a load, which was chosen to bring six trial glasses near their measured densities. So fast a quench leaves more disorder than a real glass has, and the composition may really crystallise or unmix.", "cell": "Number 3 of 6. One cell's values scatter about the glass's.", "atoms_in_the_cell": {"Ge": 43, "S": 36, "Si": 21}, "structure": {"method": "A learned potential's quench, last relaxed in r²SCAN+rVV10 by our DFT code.", "cubic_cell_side_angstrom": 13.217, "positions_angstrom": {"Ge": [[7.38, 4.79, 4.61], [12.98, 8.56, 0.43], [1.64, 0.82, 5.63], [6.6, 7.79, 1.95], [3.79, 10.44, 6.11], [2.11, 6.83, 5.4], [7.1, 11.85, 3.62], [10.57, 7.75, 0.84], [2.83, 10.49, 1.82], [1.94, 7.67, 7.66], [10.75, 10.72, 3.21], [0.41, 9.49, 8.15], [12.7, 12.08, 2.75], [1.13, 5.61, 11.34], [7.38, 10.21, 1.71], [10.21, 0.92, 5.01], [3.87, 8.87, 0.31], [11.1, 7.3, 6.85], [0.84, 8.23, 3.89], [4.12, 8.68, 7.8], [10.39, 7.06, 3.3], [4.1, 6.75, 1.58], [3.79, 3.36, 6.21], [1.54, 11.59, 8.8], [0.67, 11.88, 4.86], [1.38, 7.12, 1.74], [0.19, 3.89, 3.5], [6.07, 10.51, 5.36], [12.4, 10.45, 6.25], [0.61, 10.91, 0.9], [5.81, 4.8, 6.54], [0.46, 8.03, 11.35], [6.98, 3.13, 2.74], [8.26, 4.49, 10.16], [2.62, 9.18, 11.44], [6.37, 3.68, 8.71], [5.62, 10.56, 0.09], [9.28, 11.89, 4.78], [5.88, 10.77, 10.92], [3.12, 12.59, 7.13], [2.29, 10.23, 4.2], [1.71, 4.46, 5.38], [4.38, 12.77, 10.78]], "S": [[4.5, 3.84, 9.92], [12.85, 12.72, 9.24], [13.05, 4.57, 6.75], [4.42, 12.26, 1.22], [11.2, 1.52, 12.29], [2.21, 5.87, 9.05], [12.58, 1.04, 2.08], [5.58, 7.13, 10.61], [6.39, 1.22, 4.19], [8.36, 3.78, 12.28], [7.82, 7.07, 0.12], [8.9, 2.32, 6.14], [9.74, 2.93, 9.42], [10.19, 3.61, 2.21], [8.9, 8.82, 7.04], [1.39, 2.51, 9.16], [6.73, 11.4, 7.35], [11.88, 0.93, 6.5], [9.67, 5.56, 7.21], [0.91, 12.38, 12.4], [9.09, 0.42, 1.71], [4.37, 5.19, 13.04], [5.85, 1.97, 0.1], [8.29, 0.31, 11.55], [9.0, 6.64, 10.21], [6.54, 1.39, 8.32], [4.5, 3.72, 2.83], [2.62, 2.02, 0.09], [9.75, 11.99, 8.54], [0.87, 4.89, 1.6], [10.65, 11.24, 12.82], [2.95, 0.63, 3.63], [12.37, 4.93, 10.18], [4.29, 7.22, 4.7], [12.23, 8.9, 9.81], [7.98, 9.8, 10.82]], "Si": [[11.14, 4.74, 3.86], [7.97, 7.01, 3.78], [4.56, 8.95, 10.1], [3.41, 2.64, 8.52], [2.34, 11.49, 11.07], [4.25, 3.28, 0.68], [5.44, 7.17, 6.55], [9.5, 4.27, 5.5], [4.38, 1.99, 4.23], [9.87, 13.21, 12.95], [7.28, 8.33, 5.61], [11.63, 12.32, 7.57], [4.23, 0.66, 12.91], [4.54, 0.64, 8.66], [11.75, 8.86, 4.46], [9.73, 10.04, 1.17], [9.39, 2.16, 11.35], [10.64, 1.57, 2.7], [0.56, 4.45, 8.73], [7.51, 7.76, 11.28], [8.76, 11.03, 6.95]]}}, "density": {"method": "The volume that VASP's r²SCAN+rVV10 gave after the learned potential's quench.", "known_error": "It was about 4% under the measured density in 32 chalcogenide glasses and films.", "g_per_cm3": 3.5}, "thermal_conductivity": {"method": "Calculated by the harmonic theory of Allen and Feldman, in r²SCAN+rVV10 without spin, by our plane-wave PAW DFT code. That relaxed the cell's atoms again at its volume, to 0.003 eV/Å, and found its force constants by perturbation theory, at 300 eV and Γ. They were interpolated to 4×4×4 wavevectors. The long-ranged forces of the Born charges are left out in this cell, where the filled and empty levels at that k-point, which may be a defect's, lie within 0.5 eV, and the levels there are smeared by 0.05 eV. A mode's diffusivity sums its couplings to the others by the heat flux, and we gave that sum's delta function a Gaussian's standard deviation of 0.68 meV, which is four spacings of the lower half of the modes. The modes have Bose–Einstein statistics, and the structure is frozen at every temperature. Anharmonicity, the long free paths of sound waves, any electrons' heat and a film's interfaces are left out.", "known_error": "It usually reads low, and it failed its check on changes. For about 35 chalcogenide glasses and films at room temperature, it gave a median of about 0.75 of the measured value, and 0.6 to 1.15 for eight in ten. Most bulk selenides read about 0.7, as did Ge₂Sb₂Te₅, the best-measured film, while one laboratory's films and two Te-rich glasses mostly read high. It followed the changes among bulk Ge–Ga–Se glasses, but among like tellurides it did worse than assuming none. Other temperatures are unchecked, and many such glasses soften or crystallise below 600 K.", "at_300_k_w_per_m_k": 0.277, "along_x_y_and_z_at_300_k_w_per_m_k": [0.252, 0.298, 0.28], "by_temperature_w_per_m_k": {"100 K": 0.224, "150 K": 0.253, "200 K": 0.266, "250 K": 0.273, "300 K": 0.277, "400 K": 0.281, "500 K": 0.283, "600 K": 0.284}}, "run_times": ["r²SCAN+rVV10 relaxation, perturbation theory and Allen–Feldman sums in our DFT code (100 atoms): 503 s on 16 vCPUs (AMD EPYC)."]}